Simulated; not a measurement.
{"formula": "MgIn2SnAs4", "space_group": "I-42m", "property": "surface energy and band edges", "of": {"face": "(1 0 1)", "termination": "half a plane of Mg, with As at 0.69 Å beneath it as cut"}, "method": {"name": "r²SCAN+rVV10 on a slab, with HSE06 for the band edges that are marked so", "program": "dft", "known_error": "In our tests on ten faces, ionisation energies were on average 0.4 eV off in HSE06 and 0.8 in r²SCAN, and up to 1.1 and 1.7 too low (MgO), and seven faces' affinities 0.3 and 0.4 eV off on average, and up to 0.9 and 1.2; the surface energy is untested."}, "notes": ["The band edges are the crystal's own, and leave out the face's states in the gap.", "The cut leaves half of one plane on each side, and a face that ends in a whole plane can have very different values.", "The cut breaks 4.9 In–As (2.64 Å) and 4.9 Mg–As (2.60 Å) bonds per nm², for the two new faces together.", "The slab is bare and stoichiometric. A learned potential (PET-OMat) chose its cut and starting positions, from which r²SCAN+rVV10 relaxed it, with its middle held. A reconstruction may have been missed.", "The values leave out spin–orbit coupling."], "caution": "Some of these results are doubtful; see the notes after them.", "values": {"surface_energy_J_per_m2": 0.96, "ionisation_energy_eV": 5.01, "electron_affinity_eV": 4.37, "ionisation_energy_hse06_eV": 5.16, "electron_affinity_hse06_eV": 4.24, "gap_at_face_eV": 0.17, "filled_surface_states_above_valence_top_eV": 0.47, "tensile_surface_stress_averaged_over_directions_N_per_m": 0.3, "outer_atoms_move_out_from_slab_middle_A": {"Mg": -0.88}}, "structure": {"cell": {"a": 6.075, "c": 12.02}, "sites": [["Mg", "2a", 0, 0, 0], ["In", "4d", 0, 0.5, 0.25], ["Sn", "2b", 0, 0, 0.5], ["As", "8i", 0.2493, 0.2493, 0.1229]], "relaxed_in": "r²SCAN+rVV10", "starting_structure": "a calculated one, made by putting other elements into a structure from the Materials Project or the Crystallography Open Database and relaxing it with the learned potential PET-OMat", "slab": {"atoms": 64, "thickness_A": 21.7, "surface_cell": {"a": 6.07, "b": 13.47, "gamma": 90.0}}}, "ground_state": {"method": "r²SCAN+rVV10", "program": "dft", "energy_above_hull_meV_per_atom": 0, "magnetic_order": "none"}, "notes_on_the_results": {"notes": ["Relaxing moves Mg atoms by up to 1.0 Å, so the values are of a face that has rearranged, and may no longer end as it was cut.", "Another cut of this face gives 0.94 J/m², as the mean of its two sides.", "Another cut of this face gives 0.95 J/m², as the mean of its two sides.", "Another cut of this face, which the learned potential puts about as low or lower, wasn't calculated to the end or failed a check.", "The remaining notes are on the crystal's structure and ground state.", "At its size, the gap in r²SCAN+rVV10 is typically 20 to 40% too narrow, by our tests, and can be under half the real one."]}, "run_times": {"this_property": ["The learned potential PET-OMat, first guess at the structure, which DFT may not use (8 atoms): 8 s on 4 vCPUs (AMD EPYC).", "The learned potential PET-OMat, screening and relaxations of candidate slabs, 3 runs (at most 128 atoms): from 72 s (1 face) to 5.3 min (13 faces) on 16 vCPUs, summing to 7.8 min.", "r²SCAN+rVV10 single point, 28 runs: from 14 s (16 atoms, 96 k-points) to 4.5 min (64 atoms, 45 k-points, cell with vacuum) on 16 vCPUs (AMD EPYC), summing to 42 min.", "r²SCAN+rVV10 single point, 6 runs: from 17 s (8 atoms, 128 k-points) to 97 s (24 atoms, 16 k-points, cell with vacuum) on 4 vCPUs, summing to 4.0 min.", "r²SCAN+rVV10 relaxation in a fixed cell (24 atoms, 9 k-points, cell with vacuum, 5 steps): 55 s on 4 vCPUs (AMD EPYC).", "r²SCAN+rVV10 relaxation in a fixed cell, 10 runs (cell with vacuum): from 28 s (32 atoms, 16 k-points, 2 steps) to 4.3 min (64 atoms, 18 k-points, 6 steps) on 16 vCPUs (AMD EPYC), summing to 17 min.", "r²SCAN+rVV10 single point with band energies, 4 runs (cell with vacuum): from 41 s (32 atoms, 25 k-points, bands at 16 k-points) to 2.2 min (64 atoms, 15 k-points, bands at 14 k-points) on 16 vCPUs (AMD EPYC), summing to 5.9 min.", "r²SCAN+rVV10 single point with band energies (8 atoms, 75 k-points, bands at 1 k-point): 9 s on 4 vCPUs (AMD EPYC).", "HSE06 single point (8 atoms, 75 k-points): 28 s on 16 vCPUs (AMD EPYC).", "HSE06 single point, 2 runs (24 atoms, 9 k-points, cell with vacuum): 7.1 to 10 min each on 16 vCPUs (AMD EPYC).", "HSE06 single point, 3 runs (48 atoms, cell with vacuum): from 30 min (6 k-points) to 63 min (8 k-points) on 32 vCPUs (AMD EPYC), summing to 2.3 h.", "Together these used 96 vCPU-hours.", "These runs were for 7 cuts of its faces together."]}}